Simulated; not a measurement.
{"formula": "Ag8SiS6", "space_group": "Pna2_1", "property": "effective masses", "method": {"name": "r²SCAN without spin–orbit coupling or phonons, as the bare bands' conductivity masses, averaged over each edge's carriers at 300 K", "program": "The DFT code and BoltzTraP2 26.3.1", "known_error": "In our tests against HSE06 with spin–orbit coupling, r²SCAN's mean masses were 8% off for the electrons of 12 semiconductors and 13% off for the holes of nine, which were mostly too light."}, "notes": ["A carrier's mass is the harmonic mean over directions.", "The distance to the next band is the least at one k-point, among the states within 0.1 eV of the edge.", "The remaining notes are on the crystal's structure and ground state.", "r²SCAN puts Cu's and Ag's filled d levels too high, so such a compound's gap is typically 0.6 to 1.1 eV too narrow, and can close."], "caution": "The crystal's structure or ground state is in some doubt; see the notes after the results.", "values": {"electron_mass_mₑ": 0.25, "electron_masses_by_direction_mₑ": {"along a": 0.24, "along c": 0.25, "along b": 0.27}, "electron_density_of_states_mass_mₑ": 0.24, "effective_density_of_conduction_states_at_300_K_per_cm3": 3e+18, "conduction_bottom_at": "Γ", "distance_to_the_next_conduction_band_eV": 0.91, "hole_mass_mₑ": 2.6, "hole_masses_by_direction_mₑ": {"along c": 1.6, "along a": 3.5, "along b": 4.0}, "hole_density_of_states_mass_mₑ": 2.5, "effective_density_of_valence_states_at_300_K_per_cm3": 1e+20, "valence_top_at": "Γ", "distance_to_the_next_valence_band_eV": 0.0}, "structure": {"cell": {"a": 15.084, "b": 7.463, "c": 10.571}, "sites": [["Ag", "4a", 0.0125, 0.0155, 0], ["Ag", "4a", 0.0611, 0.2333, 0.2249], ["Ag", "4a", 0.0684, 0.5717, 0.9063], ["Ag", "4a", 0.0888, 0.607, 0.5813], ["Ag", "4a", 0.1325, 0.2682, 0.7569], ["Ag", "4a", 0.2243, 1.0028, 0.9708], ["Ag", "4a", 0.2308, 0.8765, 0.5767], ["Ag", "4a", 0.2404, 0.6299, 0.7915], ["Si", "4a", 0.1233, 0.732, 0.2378], ["S", "4a", 0.0075, 0.7275, 0.1214], ["S", "4a", 0.1137, 0.8259, 0.7559], ["S", "4a", 0.1214, 0.502, 0.3589], ["S", "4a", 0.1204, 0.269, -0.0058], ["S", "4a", 0.1275, 0.9642, 0.3579], ["S", "4a", 0.236, 0.728, 0.1166]], "relaxed_in": "r²SCAN", "starting_structure": "a measured one from the Crystallography Open Database"}, "ground_state": {"method": "r²SCAN", "program": "dft", "energy_above_hull_meV_per_atom": 0, "magnetic_order": "none"}, "notes_on_the_results": {"notes": ["The remaining notes are on the crystal's structure and ground state.", "The crystal's relaxation moved far from the starting structure."]}, "run_times": {"this_property": ["r²SCAN single point with band energies, 8 runs (60 atoms, 12 k-points): from 59 s (bands at 16 k-points) to 8.3 min (bands at 207 k-points) on 16 vCPUs (AMD EPYC), summing to 46 min.", "BoltzTraP2, band interpolation and Boltzmann transport (60 atoms, 13 bands, 358 irreducible k-points): 7 s on 4 vCPUs (AMD EPYC).", "Together these used 12 vCPU-hours."]}}